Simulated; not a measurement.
{"formula": "La4O", "space_group": "Pm-3m", "property": "magnetic moments under pressure", "method": {"name": "r²SCAN+rVV10, from cells of slightly less and more volume with the shape and atoms relaxed, at 0 K", "program": "dft", "known_error": "In our tests of r²SCAN on three strongly magnetic metals, the net moment's fall with pressure was within 12% of the measured one in two of them, but three times too small in YFe₂, and in 29 crystals whose d ln m/d ln V was 1 or more, another meta-GGA found no magnetic order in half, and typically differed by a factor of two in the rest."}, "caution": "Some of these results are doubtful; see the notes after them.", "values": {"log_moment_slope_with_log_volume": null, "hydrostatic_bulk_modulus_GPa": 47.5}, "structure": {"cell": {"a": 5.167}, "sites": [["La", "1a", 0, 0, 0], ["La", "3c", 0, 0.5, 0.5], ["O", "1b", 0.5, 0.5, 0.5]], "relaxed_in": "r²SCAN+rVV10", "starting_structure": "a calculated one from the Alexandria database"}, "ground_state": {"method": "r²SCAN+rVV10", "program": "dft", "energy_above_hull_meV_per_atom": 18, "magnetic_order": "ferromagnetic", "kind_of_order_is_decided_in_this_method": false}, "notes_on_the_results": {"notes": ["With 2% less and more volume (steps of 0.02 in ln V), and the shape and atoms relaxed, in the same magnetic order, the pressure changes by +0.99 and −0.91 GPa, which is a bulk modulus of 47.5 GPa.", "The integral of the spin density's size, which is 0.08 μB per atom, changes by −12.83% when squeezed and by −13.44% when stretched. Those make no single slope, as where the spin state changes. The squeezed side alone gives a d ln m/d ln V of 6.42 and the stretched side −6.72, and neither counts as a result.", "The remaining notes are on the crystal's structure and ground state.", "DFT often gives a metal weak moments that the real one lacks, so this one's may not be real."]}, "run_times": {"this_property": ["r²SCAN+rVV10 relaxation in a fixed cell, 3 runs (5 atoms, 686 k-points, spin-polarised, 1 step): 9 to 19 s each on 16 vCPUs, summing to 39 s."]}}